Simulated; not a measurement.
{"formula": "YAlGe", "space_group": "I4/mmm", "property": "orbital make-up of the electronic states", "method": {"name": "r²SCAN, with Löwdin's projections of the states", "program": "our DFT code", "known_error": "In our tests on 61 crystals, our DFT code and VASP agreed within 0.05 eV on a centre and 1 point on a share nine times in ten, but another choice of orbitals often changes a share by 10 to 60% of itself, and typically moves a centre by 0.1 eV, or by 0.3 for an early metal's d and 0.7 for a metal's p."}, "notes": ["Our DFT code projects the states on free atoms' orbitals, made orthogonal by Löwdin's method, and our own script averages over energy, so counts and shares are approximate.", "A shell's centre is the mean energy of the middle 80% of its filled states, over all its element's atoms, and its marks are the means around their 10% and 90% points. Its count includes its share of the bonds, so a formally empty shell has one too.", "Energies are from the Fermi level, and states are counted down to −17 eV. A shell may have gaps between its marks, so its centre is a mean and needn't be a level. Weight in a distant band can pull a mark far out, and the centre too.", "Densities of states are of both spins, and are converged to about 5%, except beside narrow peaks and in dips. Those at the Fermi level are averaged over about 0.1 eV, so beside a steep edge they take in its tail.", "The rest of the states lies in shells that aren't named, such as most elements' outer s, or in no orbital, as between the atoms. Most metals' empty p shells aren't projected on, so their neighbours' counts and shares take in part of that weight.", "The d shell of Y is wide enough to take in part of the neighbours' states, so its weight in the filled states and at the Fermi level can be too high."], "structure": {"cell": {"a": 4.114, "c": 14.374}, "sites": [["Y", "4e", 0, 0, 0.1614], ["Al", "4c", 0, 0.5, 0], ["Ge", "4e", 0, 0, 0.3669]], "relaxed_in": "r²SCAN", "starting_structure": "a calculated one from the Alexandria database"}, "values": {"filled_shells": {"Y 4d": {"electrons_per_atom": 2.3, "centre_eV": -2.57, "lower_mark_eV": -7.2, "upper_mark_eV": -0.4}, "Al 3p": {"electrons_per_atom": 2.0, "centre_eV": -4.42, "lower_mark_eV": -9.9, "upper_mark_eV": -1.3}, "Ge 4s": {"electrons_per_atom": 1.3, "centre_eV": -8.86, "lower_mark_eV": -10.7, "upper_mark_eV": -5.0}, "Ge 4p": {"electrons_per_atom": 3.0, "centre_eV": -3.01, "lower_mark_eV": -5.9, "upper_mark_eV": -1.1}}, "states_at_the_fermi_level_per_eV_per_atom": 0.41, "mean_states_per_eV_per_atom_in_ranges_from_the_fermi_level": {"−1.5 to 0 eV": 0.36, "−0.3 to 0 eV": 0.41, "0 to 0.3 eV": 0.4, "0 to 1.5 eV": 0.42}, "shares_at_the_fermi_level_percent": {"Y 4d": 47, "Al 3p": 21, "Ge 4p": 19, "Ge 4s": 1, "the rest": 12}, "states_at_the_fermi_level_per_eV_per_atom_of_its_element": {"Y 4d": 0.58, "Al 3p": 0.26, "Ge 4s": 0.016, "Ge 4p": 0.24}}, "ground_state": {"method": "r²SCAN", "program": "our DFT code", "energy_above_hull_meV_per_atom": 29, "magnetic_order": "none"}, "notes_on_the_results": {"notes": ["Within 1.5 eV of the Fermi level the density of states, per eV and atom and averaged over about 0.1 eV, is highest (0.48) at +0.60 eV. Within 1.5 eV of the Fermi level it is lowest (0.25) at −0.65 eV.", "The remaining notes are on the crystal's structure and ground state.", "The crystal lies 29 meV per atom above another structure of this formula, a measured one (COD 9007848) in space group Cmcm."]}, "run_times": {"this_property": ["Our DFT code, r²SCAN single point with density of states (6 atoms, 9×9×9 k-mesh, 17×17×17 k-mesh for the density of states): 9 s on 16 vCPUs (AMD EPYC)."]}}